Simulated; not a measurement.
{"formula": "Mg2MnAu9", "space_group": "P4/mmm", "property": "Mössbauer parameters", "of": {"nucleus": "197Au"}, "method": {"name": "r²SCAN", "program": "dft", "known_error": "Those of linear gold(I) were 11 to 38% too small, and those of square-planar gold(III) up to 1.9 mm/s off, most of all where the measured one is near zero. These runs use the DFT code's usual PAW data, as the ground state did."}, "notes": ["The hyperfine field rests on the calculated magnetic order, leaves out its orbital and dipolar parts, which can be as large, and isn't given as a value. It has hardly been tested at this nucleus, and may be several times off.", "Spin–orbit coupling is left out, which can move the gradients at and beside Au. In our tests it moved some heavy elements' by next to nothing, and Bi's in Bi₂Se₃ by over half.", "The gradients are those of the magnetic state, whose order, uneven filling of the orbitals or slight distortion can give a site a gradient or an asymmetry that the structure's symmetry forbids.", "A range runs over a site's atoms, which the magnetic state makes differ.", "The remaining notes are on the crystal's structure and ground state.", "r²SCAN can give a metal moments that are too large, or that the real one lacks, and can choose the wrong order."], "structure": {"cell": {"a": 4.099, "c": 12.319}, "sites": [["Mg", "2g", 0, 0, 0.333], ["Mn", "1a", 0, 0, 0], ["Au", "1c", 0.5, 0.5, 0], ["Au", "2e", 0, 0.5, 0.5], ["Au", "2h", 0.5, 0.5, 0.3325], ["Au", "4i", 0, 0.5, 0.1651]], "relaxed_in": "r²SCAN", "starting_structure": "a calculated one from the Alexandria database"}, "values": {"sites": {"Au1": {"isomer_shift_mm_per_s": null, "quadrupole_splitting_mm_per_s": -0.54, "Vzz_1e21_V_per_m2": -5.09, "asymmetry": 0.23, "Vzz_axis": "along c", "contact_hyperfine_field_T": null}, "Au2": {"isomer_shift_mm_per_s": null, "quadrupole_splitting_mm_per_s": -0.84, "Vzz_1e21_V_per_m2": -7.9, "asymmetry": {"from": 0.07, "to": 0.09}, "Vzz_axis": "at right angles to c", "contact_hyperfine_field_T": null}, "Au3": {"isomer_shift_mm_per_s": null, "quadrupole_splitting_mm_per_s": -0.91, "Vzz_1e21_V_per_m2": -8.55, "asymmetry": 0.03, "Vzz_axis": "along c", "contact_hyperfine_field_T": null}, "Au4": {"isomer_shift_mm_per_s": null, "quadrupole_splitting_mm_per_s": -0.74, "Vzz_1e21_V_per_m2": -6.93, "asymmetry": {"from": 0.04, "to": 0.06}, "Vzz_axis": "at right angles to c", "contact_hyperfine_field_T": null}}}, "ground_state": {"method": "r²SCAN", "program": "dft", "energy_above_hull_meV_per_atom": 30, "magnetic_order": "antiferromagnetic"}, "notes_on_the_results": {"notes": ["The parameters are for atoms at rest. Velocities are for the γ ray of 77.3 keV. The splitting has the sign of eQVzz, for the ground level's tabulated quadrupole moment Q of +547 mb (Stone, IAEA, INDC(NDS)-0833, 2021). A site's number counts its element's sites in the structure's order.", "At Au1 the isomer shift comes out as +1.01 mm/s.", "At Au1 the calculation gives a contact hyperfine field of zero.", "At Au2 the isomer shift comes out as +1.12 to +1.14 mm/s.", "At Au2 the calculation gives a contact hyperfine field of size 0.0 to 2.2 T.", "At Au3 the isomer shift comes out as +1.18 mm/s.", "At Au3 the calculation gives a contact hyperfine field of zero.", "At Au4 the isomer shift comes out as +1.08 to +1.12 mm/s.", "At Au4 the calculation gives a contact hyperfine field of size 0.0 to 33.7 T.", "By Löwdin's projections in the DFT code, Au2's d orbitals hold 9.79 electrons, and dxy + dx²−y² − (dxz + dyz)/2 − dz² is +0.02, with z along the axis of Vzz; Au3's d orbitals hold 9.79 electrons, and dxy + dx²−y² − (dxz + dyz)/2 − dz² is +0.02, with z along the axis of Vzz; Au4's d orbitals hold 9.77 electrons, and dxy + dx²−y² − (dxz + dyz)/2 − dz² is +0.01, with z along the axis of Vzz. These counts move charge from anions to cations, so they compare only between sites with like neighbours, and to about 0.03 electron. A positive imbalance makes Vzz more positive, but uneven p orbitals, which aren't counted, often outweigh it.", "The isomer shift is against a source in Pt, from the density at the nucleus by a straight line that is fitted to the measured shifts of 12 sites. It misses those by nearly a fifth of their range, so the shift isn't given as a value."]}, "run_times": {"this_property": ["r²SCAN single point with electric field gradients (24 atoms, 480 k-points, spin-polarised): 3.0 min on 16 vCPUs (Intel Xeon).", "r²SCAN single point with electric field gradients on a coarser k-mesh as a check (24 atoms, 216 k-points, spin-polarised): 2.7 min on 16 vCPUs (Intel Xeon).", "r²SCAN single point (24 atoms, 216 k-points, spin-polarised): 2.1 min on 16 vCPUs (Intel Xeon).", "Together these used 2.1 vCPU-hours."]}}